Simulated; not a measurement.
{"formula": "CeTaN2S", "space_group": "P4mm", "property": "band gap", "method": {"name": "HSE06, without phonons or spin–orbit coupling", "program": "dft", "known_error": "We have no test on such magnets, and in our tests on 44 magnetic insulators of 3d metals HSE06 missed the measured gap by 0.7 eV on average."}, "notes": ["Whether the gap is direct is judged in the zone of the magnetic cell, which is twice as large as the crystal's primitive cell and folds its bands.", "HSE06 with spin–orbit coupling isn't set up here for magnets.", "Spin–orbit coupling, which is left out, splits a partly filled f shell, and may change this gap markedly.", "The remaining notes are on the crystal's structure and ground state.", "r²SCAN leaves the 4f electron of trivalent Ce at the Fermi level, which can make an insulator a metal. A partly filled 4f shell has several states in r²SCAN, and a calculation can end in one that is up to 0.1 eV per atom above the lowest.", "r²SCAN can give a metal moments that are too large, or that the real one lacks, and can choose the wrong order."], "caution": "The crystal's structure or ground state is in some doubt; see the notes after the results.", "values": {"band_gap_eV": 0.97, "gap_type": "indirect", "least_direct_gap_eV": 1.09, "band_gap_with_spin_orbit_eV": null, "sizes_of_the_largest_moments_within_atomic_spheres_μB": {"Ce": 0.92}}, "structure": {"cell": {"a": 3.917, "c": 5.762}, "sites": [["Ce", "1a", 0, 0, 0], ["Ta", "1b", 0.5, 0.5, 0.338], ["N", "2c", 0.5, 0, 0.238], ["S", "1b", 0.5, 0.5, 0.7488]], "relaxed_in": "r²SCAN", "starting_structure": "a calculated one from the Alexandria database"}, "ground_state": {"method": "r²SCAN", "program": "dft", "energy_above_hull_meV_per_atom": 77, "band_gap_eV": 0.0, "band_gap_with_spin_orbit_eV": 0.0, "magnetic_order": "antiferromagnetic", "kind_of_order_is_decided_in_this_method": false}, "notes_on_the_results": {"notes": ["The structure was relaxed as a metal's, since r²SCAN leaves it no gap.", "The remaining notes are on the crystal's structure and ground state.", "The magnetic order is undecided, since the states that were compared may fill their orbitals differently.", "In its magnetic order, a distortion shifts atoms by up to 0.01 Å, which is averaged out in the structure that is given."]}, "run_times": {"this_property": ["HSE06 single point with band energies, with its SCF unconverged, 2 runs (10 atoms, 105 k-points, bands at 9 k-points, spin-polarised): 87 s to 2.7 min each on 16 vCPUs (Intel Xeon).", "PBEsol+U single point, 2 runs (10 atoms, 16 k-points, spin-polarised): 16 to 17 s each on 4 vCPUs (Intel Xeon).", "PBEsol+U search for the lowest filling of the orbitals (10 atoms, 16 k-points, spin-polarised, light settings): 20 s on 4 vCPUs (Intel Xeon).", "HSE06 single point with band energies, 2 runs (10 atoms, 105 k-points, spin-polarised): 6.9 min (bands at 9 k-points) and 9.2 min (bands at 10 k-points) on 16 vCPUs (Intel Xeon).", "Together these used 5.5 vCPU-hours."]}}